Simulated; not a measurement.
{"formula": "GdCuO2", "space_group": "P6_3/mmc", "property": "surface energy and band edges", "of": {"face": "(1 0 -1 2)", "termination": "half a plane of O, with half a plane of O at 0.08 Å and CuO at 0.97 Å beneath it as cut"}, "method": {"name": "r²SCAN on a slab, with HSE06 for the band edges that are marked so", "program": "dft", "known_error": "Magnets with a gap are untested, and on ten faces of other crystals ionisation energies were on average 0.8 eV too low in r²SCAN and 0.4 eV off in HSE06, and up to 1.7 and 1.1 too low."}, "notes": ["The slab was started in the crystal's magnetic order, and no other was tried at the face.", "The band edges are the crystal's own, and leave out the face's states in the gap.", "The moments are sizes, for each element's outermost atoms, however deep those lie. Each is within a sphere whose radius is about 0.4 of its atom's shortest bond, so a change in that bond at the face changes the value by that alone.", "The cut isn't flat, but goes round some atoms.", "The cut breaks 10.7 Gd–O (2.33 Å) and 2.1 Cu–O (1.80 Å) bonds per nm², for the two new faces together.", "The slab's atoms weren't shaken in DFT, so any distortion that orders the orbitals at the face may have been missed. In our tests with a U on six faces whose ions have a choice of orbitals, shaking lowered two surface energies, by 12 and 23%.", "The slab is bare and stoichiometric. A learned potential (PET-OMat, with Tb for Gd) chose its cut and starting positions, from which r²SCAN relaxed it, with its middle held. A reconstruction may have been missed.", "The remaining notes are on the crystal's structure and ground state.", "r²SCAN binds monovalent Cu in oxides too weakly against divalent Cu and the metal, by about 0.1 eV for each Cu atom in our test against measurement. So it makes Cu₂O unstable against CuO and Cu, though the real one is stable.", "The gap in r²SCAN is typically 20 to 30% too narrow, by our tests.", "r²SCAN can choose the wrong magnetic order, or give one to a crystal that really has none."], "caution": "Some of these results are doubtful; see the notes after them.", "values": {"surface_energy_J_per_m2": 1.09, "ionisation_energy_eV": 4.99, "electron_affinity_eV": 2.03, "ionisation_energy_hse06_eV": 5.65, "electron_affinity_hse06_eV": 1.72, "gap_at_face_eV": 2.38, "filled_surface_states_above_valence_top_eV": 0.11, "empty_surface_states_below_conduction_bottom_eV": 0.47, "tensile_surface_stress_averaged_over_directions_N_per_m": 0.9, "outer_atoms_move_out_from_slab_middle_A": {"O": -0.31}, "moment_within_spheres_of_topmost_atoms_μB": {"Gd": 6.79}, "their_moment_within_spheres_in_the_crystal_μB": {"Gd": 6.86}}, "structure": {"cell": {"a": 3.612, "c": 11.329}, "sites": [["Gd", "2a", 0, 0, 0], ["Cu", "2c", "1/3", "2/3", 0.25], ["O", "4f", "1/3", "2/3", 0.0908]], "relaxed_in": "r²SCAN", "starting_structure": "a calculated one from the Open Quantum Materials Database", "slab": {"atoms": 96, "thickness_A": 16.4, "surface_cell": {"a": 7.22, "b": 12.94, "gamma": 90.0}}}, "ground_state": {"method": "r²SCAN", "program": "dft", "energy_above_hull_meV_per_atom": 21, "magnetic_order": "antiferromagnetic"}, "notes_on_the_results": {"notes": ["Relaxing forms new Cu–O bonds of 1.88 Å in place of severed ones.", "It moves O atoms by up to 2.0 Å, so the values are of a face that has rearranged, and may no longer end as it was cut."]}, "run_times": {"this_property": ["The learned potential PET-OMat, first guess at the structure, which DFT may not use (32 atoms): 12 s on 4 vCPUs (AMD EPYC).", "The learned potential PET-OMat, screening and relaxations of candidate slabs, 5 runs: from 7 s (at most 96 atoms) to 6.9 min (at most 163 atoms, 4 faces) on 16 vCPUs, summing to 18 min.", "r²SCAN relaxation in a fixed cell, 5 runs (spin-polarised, cell with vacuum): from 85 s (64 atoms, 6 k-points, 5 steps) to 11 min (128 atoms, 3 k-points, 9 steps) on 16 vCPUs (AMD EPYC), summing to 22 min.", "r²SCAN relaxation in a fixed cell (192 atoms, 3 k-points, spin-polarised, cell with vacuum, 5 steps): 7.3 min on 32 vCPUs (AMD EPYC).", "r²SCAN single point, 12 runs (spin-polarised): from 23 s (32 atoms, 30 k-points) to 7.5 min (192 atoms, 3 k-points, cell with vacuum) on 16 vCPUs (AMD EPYC), summing to 21 min.", "r²SCAN single point with band energies, 2 runs (96 atoms, 6 k-points, spin-polarised, cell with vacuum): 4.2 min (bands at 14 k-points) and 4.6 min (bands at 17 k-points) on 16 vCPUs (AMD EPYC).", "r²SCAN single point with band energies (32 atoms, 18 k-points, bands at 1 k-point, spin-polarised): 44 s on 4 vCPUs (AMD EPYC).", "r²SCAN single point with band energies (192 atoms, 3 k-points, bands at 10 k-points, spin-polarised, cell with vacuum): 11 min on 32 vCPUs (AMD EPYC).", "HSE06 single point with band energies (32 atoms, 18 k-points, bands at 3 k-points, spin-polarised): 74 s on 32 vCPUs (AMD EPYC).", "HSE06 single point, 2 runs (64 atoms, spin-polarised, cell with vacuum): 51 min (2 k-points) and 99 min (4 k-points) on 32 vCPUs (AMD EPYC).", "HSE06 single point, out of memory (128 atoms, 2 k-points, spin-polarised, cell with vacuum): 29 s on 16 vCPUs (AMD EPYC).", "Together these used 109 vCPU-hours.", "These runs were for 3 cuts of its faces together."]}}